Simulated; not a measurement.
{"series": "Responses to fields and strains: AlN with n Gd on cation sites, in a cell of 48 formula units, as a film at -1% strain", "what_changes": "the number n", "about": "These values are gathered from the members' own records, and the series may have further members that aren't given here. A pair of members is compared in the methods that have both. The methods disagree on it if two put it in opposite orders, each by more than any stated margin, and it's otherwise too close to tell if one is within that margin. Signs are counted likewise. A percentage is null where the mean size is within the margin. Agreement between methods doesn't show that they're right.", "quantities": [{"quantity": "the wurtzite phase's static permittivity along c", "methods_and_checks": ["DFT, for one domain at 0 K, from structures that the learned potential PET-MAD proposed. Each functional has its own relaxations. Against measurements, the static permittivity of stress-free cells in r²SCAN+rVV10 had errors of −35 to +15% (9 values) in AlN and its alloys."], "members": [{"member": "n = 0 (Al48N48)", "r²SCAN+rVV10": 8.97, "r²SCAN": 9.0, "PBEsol": 9.59, "LDA": 9.34}, {"member": "n = 4 (Al44Gd4N48)", "r²SCAN+rVV10": 10.08, "r²SCAN": 10.11, "PBEsol": 10.73, "LDA": 10.47}, {"member": "n = 8 (Al40Gd8N48)", "r²SCAN+rVV10": 11.17, "r²SCAN": 11.22, "PBEsol": 11.86, "LDA": 11.59}, {"member": "n = 16 (Al32Gd16N48)", "r²SCAN+rVV10": 13.2, "r²SCAN": 13.28, "PBEsol": 13.87, "LDA": 13.59}], "agreement": {"margin": 0.05, "all methods": {"on_each_member's_sign": {"agree": 4, "disagree": 0}, "on_each_pair's_order": {"agree": 6, "disagree": 0}}, "r²SCAN against r²SCAN+rVV10": {"on_each_member's_sign": {"agree": 4, "disagree": 0}, "on_each_pair's_order": {"agree": 6, "disagree": 0}, "mean_difference": 0.0475, "mean_absolute_difference_as_percent_of_the_mean_size": 0.4, "mean_absolute_difference_in_changes_between_members_as_percent_of_their_mean_size": 1.2}, "PBEsol against r²SCAN+rVV10": {"on_each_member's_sign": {"agree": 4, "disagree": 0}, "on_each_pair's_order": {"agree": 6, "disagree": 0}, "mean_difference": 0.657, "mean_absolute_difference_as_percent_of_the_mean_size": 6.1, "mean_absolute_difference_in_changes_between_members_as_percent_of_their_mean_size": 1.7}, "LDA against r²SCAN+rVV10": {"on_each_member's_sign": {"agree": 4, "disagree": 0}, "on_each_pair's_order": {"agree": 6, "disagree": 0}, "mean_difference": 0.393, "mean_absolute_difference_as_percent_of_the_mean_size": 3.6, "mean_absolute_difference_in_changes_between_members_as_percent_of_their_mean_size": 1.1}}}, {"quantity": "the wurtzite phase's e33, in C/m²", "methods_and_checks": ["DFT, for one domain at 0 K, from structures that the learned potential PET-MAD proposed. Each functional has its own relaxations. Against measurements, the constants e of stress-free cells in r²SCAN+rVV10 had errors of −13 to +24% (14 values) in AlN and its alloys."], "members": [{"member": "n = 0 (Al48N48)", "r²SCAN+rVV10": 1.34, "r²SCAN": 1.29, "PBEsol": 1.4, "LDA": 1.46}, {"member": "n = 4 (Al44Gd4N48)", "r²SCAN+rVV10": 1.42, "r²SCAN": 1.37, "PBEsol": 1.5, "LDA": 1.56}, {"member": "n = 8 (Al40Gd8N48)", "r²SCAN+rVV10": 1.39, "r²SCAN": 1.34, "PBEsol": 1.49, "LDA": 1.55}, {"member": "n = 16 (Al32Gd16N48)", "r²SCAN+rVV10": 1.58, "r²SCAN": 1.52, "PBEsol": 1.68, "LDA": 1.75}], "agreement": {"margin": 0.015, "all methods": {"on_each_member's_sign": {"agree": 4, "disagree": 0}, "on_each_pair's_order": {"agree": 5, "disagree": 0, "too_close_to_tell": 1}}, "r²SCAN against r²SCAN+rVV10": {"on_each_member's_sign": {"agree": 4, "disagree": 0}, "on_each_pair's_order": {"agree": 6, "disagree": 0}, "mean_difference": -0.0525, "mean_absolute_difference_as_percent_of_the_mean_size": 3.7, "mean_absolute_difference_in_changes_between_members_as_percent_of_their_mean_size": 4.0}, "PBEsol against r²SCAN+rVV10": {"on_each_member's_sign": {"agree": 4, "disagree": 0}, "on_each_pair's_order": {"agree": 5, "disagree": 0, "too_close_to_tell": 1}, "mean_difference": 0.085, "mean_absolute_difference_as_percent_of_the_mean_size": 5.9, "mean_absolute_difference_in_changes_between_members_as_percent_of_their_mean_size": 18.7}, "LDA against r²SCAN+rVV10": {"on_each_member's_sign": {"agree": 4, "disagree": 0}, "on_each_pair's_order": {"agree": 5, "disagree": 0, "too_close_to_tell": 1}, "mean_difference": 0.148, "mean_absolute_difference_as_percent_of_the_mean_size": 10.3, "mean_absolute_difference_in_changes_between_members_as_percent_of_their_mean_size": 22.7}}}, {"quantity": "the wurtzite phase's d33 with its plane clamped, in pm/V", "methods_and_checks": ["DFT, for one domain at 0 K, from structures that the learned potential PET-MAD proposed. Each functional has its own relaxations. Against measurements, the constants d of stress-free cells in r²SCAN+rVV10 had errors of −22 to +28% (9 values) in AlN and its alloys."], "members": [{"member": "n = 0 (Al48N48)", "r²SCAN+rVV10": 3.23, "r²SCAN": 3.13, "PBEsol": 3.67, "LDA": 3.65}, {"member": "n = 4 (Al44Gd4N48)", "r²SCAN+rVV10": 3.97, "r²SCAN": 3.86, "PBEsol": 4.54, "LDA": 4.52}, {"member": "n = 8 (Al40Gd8N48)", "r²SCAN+rVV10": 4.34, "r²SCAN": 4.22, "PBEsol": 5.05, "LDA": 5.02}, {"member": "n = 16 (Al32Gd16N48)", "r²SCAN+rVV10": 6.31, "r²SCAN": 6.09, "PBEsol": 7.2, "LDA": 7.18}], "agreement": {"margin": 0.05, "all methods": {"on_each_member's_sign": {"agree": 4, "disagree": 0}, "on_each_pair's_order": {"agree": 6, "disagree": 0}}, "r²SCAN against r²SCAN+rVV10": {"on_each_member's_sign": {"agree": 4, "disagree": 0}, "on_each_pair's_order": {"agree": 6, "disagree": 0}, "mean_difference": -0.138, "mean_absolute_difference_as_percent_of_the_mean_size": 3.1, "mean_absolute_difference_in_changes_between_members_as_percent_of_their_mean_size": 3.9}, "PBEsol against r²SCAN+rVV10": {"on_each_member's_sign": {"agree": 4, "disagree": 0}, "on_each_pair's_order": {"agree": 6, "disagree": 0}, "mean_difference": 0.653, "mean_absolute_difference_as_percent_of_the_mean_size": 14.6, "mean_absolute_difference_in_changes_between_members_as_percent_of_their_mean_size": 15.5}, "LDA against r²SCAN+rVV10": {"on_each_member's_sign": {"agree": 4, "disagree": 0}, "on_each_pair's_order": {"agree": 6, "disagree": 0}, "mean_difference": 0.63, "mean_absolute_difference_as_percent_of_the_mean_size": 14.1, "mean_absolute_difference_in_changes_between_members_as_percent_of_their_mean_size": 15.4}}}, {"quantity": "the wurtzite phase's thickness coupling kt², in %", "methods_and_checks": ["DFT, for one domain at 0 K, from structures that the learned potential PET-MAD proposed. Each functional has its own relaxations. Against measurements, the coupling of stress-free cells in r²SCAN+rVV10 had errors of −4 to +94% (7 values) in AlN and its alloys."], "members": [{"member": "n = 0 (Al48N48)", "r²SCAN+rVV10": 5.2, "r²SCAN": 4.8, "PBEsol": 5.7, "LDA": 6.1}, {"member": "n = 4 (Al44Gd4N48)", "r²SCAN+rVV10": 5.9, "r²SCAN": 5.6, "PBEsol": 6.7, "LDA": 7.1}, {"member": "n = 8 (Al40Gd8N48)", "r²SCAN+rVV10": 5.7, "r²SCAN": 5.4, "PBEsol": 6.7, "LDA": 7.0}, {"member": "n = 16 (Al32Gd16N48)", "r²SCAN+rVV10": 7.9, "r²SCAN": 7.3, "PBEsol": 9.0, "LDA": 9.5}], "agreement": {"margin": 0.15, "all methods": {"on_each_member's_sign": {"agree": 4, "disagree": 0}, "on_each_pair's_order": {"agree": 5, "disagree": 0, "too_close_to_tell": 1}}, "r²SCAN against r²SCAN+rVV10": {"on_each_member's_sign": {"agree": 4, "disagree": 0}, "on_each_pair's_order": {"agree": 6, "disagree": 0}, "mean_difference": -0.4, "mean_absolute_difference_as_percent_of_the_mean_size": 6.5, "mean_absolute_difference_in_changes_between_members_as_percent_of_their_mean_size": 12.0}, "PBEsol against r²SCAN+rVV10": {"on_each_member's_sign": {"agree": 4, "disagree": 0}, "on_each_pair's_order": {"agree": 5, "disagree": 0, "too_close_to_tell": 1}, "mean_difference": 0.85, "mean_absolute_difference_as_percent_of_the_mean_size": 13.8, "mean_absolute_difference_in_changes_between_members_as_percent_of_their_mean_size": 24.1}, "LDA against r²SCAN+rVV10": {"on_each_member's_sign": {"agree": 4, "disagree": 0}, "on_each_pair's_order": {"agree": 5, "disagree": 0, "too_close_to_tell": 1}, "mean_difference": 1.25, "mean_absolute_difference_as_percent_of_the_mean_size": 20.2, "mean_absolute_difference_in_changes_between_members_as_percent_of_their_mean_size": 26.5}}}, {"quantity": "the wurtzite phase's C33, in GPa", "methods_and_checks": ["DFT, for one domain at 0 K, from structures that the learned potential PET-MAD proposed. Each functional has its own relaxations. Against measurements, the stiffness of stress-free cells in r²SCAN+rVV10 had errors of −16 to +14% (19 values) in AlN and its alloys."], "members": [{"member": "n = 0 (Al48N48)", "r²SCAN+rVV10": 414.0, "r²SCAN": 413.0, "PBEsol": 383.0, "LDA": 401.0}, {"member": "n = 4 (Al44Gd4N48)", "r²SCAN+rVV10": 357.0, "r²SCAN": 356.0, "PBEsol": 329.0, "LDA": 345.0}, {"member": "n = 8 (Al40Gd8N48)", "r²SCAN+rVV10": 319.0, "r²SCAN": 318.0, "PBEsol": 294.0, "LDA": 308.0}, {"member": "n = 16 (Al32Gd16N48)", "r²SCAN+rVV10": 251.0, "r²SCAN": 250.0, "PBEsol": 233.0, "LDA": 244.0}], "agreement": {"margin": 1.5, "all methods": {"on_each_member's_sign": {"agree": 4, "disagree": 0}, "on_each_pair's_order": {"agree": 6, "disagree": 0}}, "r²SCAN against r²SCAN+rVV10": {"on_each_member's_sign": {"agree": 4, "disagree": 0}, "on_each_pair's_order": {"agree": 6, "disagree": 0}, "mean_difference": -1.0, "mean_absolute_difference_as_percent_of_the_mean_size": 0.3, "mean_absolute_difference_in_changes_between_members_as_percent_of_their_mean_size": 0.0}, "PBEsol against r²SCAN+rVV10": {"on_each_member's_sign": {"agree": 4, "disagree": 0}, "on_each_pair's_order": {"agree": 6, "disagree": 0}, "mean_difference": -25.5, "mean_absolute_difference_as_percent_of_the_mean_size": 7.6, "mean_absolute_difference_in_changes_between_members_as_percent_of_their_mean_size": 8.0}, "LDA against r²SCAN+rVV10": {"on_each_member's_sign": {"agree": 4, "disagree": 0}, "on_each_pair's_order": {"agree": 6, "disagree": 0}, "mean_difference": -10.8, "mean_absolute_difference_as_percent_of_the_mean_size": 3.2, "mean_absolute_difference_in_changes_between_members_as_percent_of_their_mean_size": 3.6}}}]}